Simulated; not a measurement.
{"series": "Al adatoms on Cu(111), with a pseudomorphic cap beneath them", "what_changes": "the cap", "about": "These values are gathered from the members' own records, and the series may have further members that aren't given here. A pair of members is compared in the methods that have both. The methods disagree on it if two put it in opposite orders, each by more than any stated margin, and it's otherwise too close to tell if one is within that margin. Signs are counted likewise. A percentage is null where the mean size is within the margin. Agreement between methods doesn't show that they're right.", "quantities": [{"quantity": "adsorption energy, in eV", "methods_and_checks": ["Plane-wave PAW in the DFT code. Sites and paths were searched on a learned potential that was corrected to each member's first method, and were converged in every semilocal one, while any hybrid's values are single points. An adsorption energy is from the clean slab and the free atom, and is negative where the atom binds. Against 26 measured adsorption energies of metal atoms, nearly all on metals, r²SCAN+rVV10's median error is 26% (0.53 eV; always guessing the measured median gives 15%), and it binds too strongly in 21. That misses our mark of 10%."], "members": [{"member": "none", "r²SCAN+rVV10": -3.33, "PBEsol": -3.386, "RPBE": -2.638}, {"member": "1 Al layer", "note": "Its own record lists a doubt, and the adatom is only metastable on the surface.", "r²SCAN+rVV10": -3.256, "PBEsol": -3.534, "RPBE": -2.491}], "agreement": {"margin": 0.02, "all methods": {"on_each_member's_sign": {"agree": 2, "disagree": 0}, "on_each_pair's_order": {"agree": 0, "disagree": 1}}, "PBEsol against r²SCAN+rVV10": {"on_each_member's_sign": {"agree": 2, "disagree": 0}, "on_each_pair's_order": {"agree": 0, "disagree": 1}, "mean_difference": -0.167, "mean_absolute_difference_as_percent_of_the_mean_size": 5.1, "mean_absolute_difference_in_changes_between_members_as_percent_of_their_mean_size": 300.0}, "RPBE against r²SCAN+rVV10": {"on_each_member's_sign": {"agree": 2, "disagree": 0}, "on_each_pair's_order": {"agree": 1, "disagree": 0}, "mean_difference": 0.728, "mean_absolute_difference_as_percent_of_the_mean_size": 22.1, "mean_absolute_difference_in_changes_between_members_as_percent_of_their_mean_size": 98.6}}}]}